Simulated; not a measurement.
{"subject": "Diffusion of one Mo adatom at a close-packed step of Mo(110)", "series": ["Adatoms at a close-packed step of Mo(110), in which the adatom changes", "Mo adatoms at a close-packed step of metals' bcc (110) faces, in which the substrate's metal changes", "Metals' own adatoms at a close-packed step of metals' bcc (110) faces, in which the metal changes"], "substrate": "The cell has Mo₈₀ and one adatom, in 10.89 × 11.76 Å at 90°, and is 24.7 Å high. It was cut from the bcc crystal (a = 3.143 Å in r²SCAN+rVV10), with close-packed rows along x, and its lowest 40 atoms are held. The slab is the vicinal (5 4 1) face, whose straight steps have no kinks and lie only four or five rows apart. The clean slab was relaxed in each semilocal method, also from one random shake, which found nothing lower by over 0.02 eV. No other reconstruction was tried, whatever the real face does.", "method": {"r²SCAN+rVV10": "Plane-wave PAW in the DFT code, with a cutoff of 450 eV (the middle of a smooth one), 3 × 3 k-points centred on Γ, Gaussian smearing of 0.15 eV extrapolated to zero, and a dipole correction. Sites and saddles were run without spin, unless a test of each found a lower magnetic state. Each site and saddle is converged to 0.03 eV/Å on DFT's own forces, and each saddle's DFT curvature along its path is negative or nearly zero, unless a doubt says otherwise. Forces had an SCF tolerance of 1e-6 eV an atom, which is looser than the default. Each energy had the default, and the program's search for lower electronic states. In a magnetic slab that search keeps the order of the slab's moments.", "PBEsol": "Converged in the same way at its own lattice constant (-0.4%), with a cutoff of 420 eV. Its points began at r²SCAN+rVV10's, and it had no search of its own for other sites or paths.", "RPBE": "Converged in the same way at its own lattice constant (+1.0%), with a cutoff of 420 eV. Its points began at r²SCAN+rVV10's, and it had no search of its own for other sites or paths.", "search": "The learned potential PET-MAD-S v1.6.0, corrected to this case's 37 r²SCAN+rVV10 points, proposed the structures. From 25 unlike places it found 5 sites and traced 3 paths between sites, and 2 exchanges with one surface atom, of which DFT followed the lowest if it came within about 0.6 eV of the hops. Every energy here is DFT's, but which sites a saddle joins, and the stability of each point in other directions, rest on that corrected potential.", "left_out": "The energies have no zero-point or thermal part, and no spin–orbit coupling. The cell is neutral, and the surface has no defects but those named."}, "known_errors": ["Against 5 measured barriers along steps, r²SCAN+rVV10's median error is 35% (0.27 eV), and against 10 measured Ehrlich–Schwoebel barriers it is 0.15 eV (120% of their mean size), with 0.68 eV the worst. PBEsol's are 39% and 136%, and RPBE's 30% and 98%. Always guessing the median measured value would err by 18% and 0.05 eV (44%), so both miss our marks. It was noticed afterwards that one measured descent probably counts from a trap at the step's brink. Counted so, r²SCAN+rVV10's median error falls to 0.10 eV (85%), which still misses. Real steps have kinks, at which descent can be easier. On flat faces, mostly of metals, r²SCAN+rVV10's barriers have a median error of 26% against 87 measurements, which misses our mark of 20%.", "Against 26 measured adsorption energies of metal atoms, nearly all on metals, r²SCAN+rVV10's median error is 26% (0.53 eV; always guessing the measured median gives 15%), and it binds too strongly in 21. That misses our mark of 10%.", "A harder search from other starts, begun on another potential, was made for 7 random cases of this sort (1 slower one had not ended, and may do worse). It changed none of 27 barriers by over 0.03 eV, and 1 more had a value in only one of the searches. Rearranged structures are only met by chance, and it met one over 0.1 eV below the usual search's lowest in none of those cases.", "In 4 random cases at steps, one more layer with a finer k-mesh and more vacuum changed barriers by a mean of 0.02 eV (4% of their mean size) and at most 0.05 eV, and adsorption energies by a mean of 0.01 eV (1% or less of their mean size) and at most 0.01 eV. It changed one case's Ehrlich–Schwoebel barriers by more, from +0.09 to -0.06 eV by a hop, and from -0.07 to -0.16 by exchange. Wider terraces weren't tried. "], "meanings": "An adsorption energy is from the clean slab and the free atom, and is negative where the atom binds. The terrace's hop runs along the step, between the first and second rows behind the edge's own. A barrier for descending counts from the lowest site at the brink, or from the terrace's if the brink has none. An Ehrlich–Schwoebel barrier is the descent's saddle less that of the terrace's hop. In an exchange the adatom takes the place of an atom of the edge, and pushes it out to the step's foot. Exchange on the terrace and along the foot isn't covered, though on some (100) faces it is the terrace's easier move.", "doubts": ["Some of these results are doubtful; see the notes after them."], "energies_eV": {"barrier for hopping on the terrace": {"r²SCAN+rVV10": 0.629, "PBEsol": 0.644, "RPBE": 0.603}, "barrier for hopping along the step's foot": {"r²SCAN+rVV10": 0.656, "PBEsol": 0.649, "RPBE": 0.619}, "barrier for descending by a hop": {"r²SCAN+rVV10": 1.595, "PBEsol": 1.599, "RPBE": 1.455}, "Ehrlich–Schwoebel barrier, by a hop": {"r²SCAN+rVV10": 1.417, "PBEsol": 1.348, "RPBE": 1.245}, "barrier for descending by exchange": {"r²SCAN+rVV10": 0.716, "PBEsol": 0.651, "RPBE": 0.71}, "Ehrlich–Schwoebel barrier, by exchange": {"r²SCAN+rVV10": 0.538, "PBEsol": 0.4, "RPBE": 0.5}, "energy at the step's foot, from the terrace": {"r²SCAN+rVV10": -0.592, "PBEsol": -0.64, "RPBE": -0.465}, "adsorption energy at the step's foot": {"r²SCAN+rVV10": -5.396, "PBEsol": -6.529, "RPBE": -5.14}}, "agreement_between_methods": ["The barrier for hopping along the step's foot spans 0.037 eV among these 3 methods, or 6% of their mean size.", "The adsorption energy at the step's foot spans 1.389 eV among these 3 methods, or 24% of their mean size.", "Of descent by a hop and descent by exchange, descent by exchange is lower in r²SCAN+rVV10, PBEsol and RPBE.", "They agree on the sign of each energy that more than one of them gives."], "rates_per_second": {"about": "At 25, 100, 250 and 400 °C, for crossing one copy of that saddle from the site that its barrier counts from, by transition-state theory with no tunnelling or recrossing. Every method takes r²SCAN+rVV10's prefactors, which treat the adatom alone, on a held slab, as a quantum harmonic oscillator. The prefactors haven't been checked against measurements, and an error of 0.1 eV in a barrier changes a rate 49-fold at 25 °C and 5.6-fold at 400 °C.", "hopping on the terrace": {"prefactor": "2.0e12, 2.0e12, 2.0e12, 2.0e12 (from vibrations of 1.8, 4.1 and 7.2 THz at the site, and 3.7 and 7.2 THz across the saddle)", "r²SCAN+rVV10": "4.7e1, 6.4e3, 1.7e6, 3.9e7", "PBEsol": "2.6e1, 4.0e3, 1.2e6, 3.0e7", "RPBE": "1.3e2, 1.4e4, 3.1e6, 6.1e7", "fastest_over_slowest": "4.9, 3.6, 2.5, 2"}, "hopping along the step's foot": {"prefactor": "2.9e12, 2.9e12, 2.9e12, 2.9e12 (from vibrations of 2.5, 3.1 and 6.5 THz at the site, and 2.7 and 6.4 THz across the saddle)", "r²SCAN+rVV10": "2.4e1, 4.0e3, 1.4e6, 3.5e7", "PBEsol": "3.1e1, 5.0e3, 1.6e6, 4.0e7", "RPBE": "1.0e2, 1.3e4, 3.1e6, 6.7e7", "fastest_over_slowest": "4.2, 3.2, 2.3, 1.9"}, "descending by a hop": {"prefactor": "2.3e12, 2.2e12, 2.2e12, 2.2e12 (from vibrations of 1.9, 3.9 and 7.0 THz at the site, and 3.6 and 6.6 THz across the saddle)", "r²SCAN+rVV10": "2.5e-15, 6.4e-10, 9.6e-4, 2.5e0", "PBEsol": "2.1e-15, 5.7e-10, 8.8e-4, 2.4e0", "RPBE": "5.7e-13, 5.0e-8, 2.1e-2, 2.8e1", "fastest_over_slowest": "2.7e2, 88, 24, 12"}, "descending by exchange": {"prefactor": "2.0e12, 2.0e12, 2.0e12, 2.0e12 (assumed to be that for hopping on the terrace, so these rates may be tenfold off or more)", "r²SCAN+rVV10": "1.6e0, 4.3e2, 2.5e5, 8.7e6", "PBEsol": "2.0e1, 3.2e3, 1.1e6, 2.7e7", "RPBE": "2.0e0, 5.2e2, 2.9e5, 9.6e6", "fastest_over_slowest": "13, 7.5, 4.2, 3.1"}}, "sites_and_saddles_in_r²SCAN+rVV10": {"terrace site": {"nearest_neighbours_A": "1 Mo at 2.38, 1 Mo at 2.39, 1 Mo at 2.78, 1 Mo at 2.82", "distance_beyond_the_edge's_row_A": -3.78, "height_over_the_edge's_row_A": 1.91, "most_displaced_atom_of_the_slab": "Mo, by 0.11 Å", "adatom's_Bader_charge_e": -0.12, "adatom's_Hirshfeld_moment_muB": 0.0, "cell's_moment_muB": 1.05, "change_in_the_work_function_eV": -0.32, "atoms_around_the_adatom_A": "Mo 0.00 0.00 0.00; Mo 0.92 0.89 -2.01; Mo -0.89 -1.62 -1.52; Mo -1.81 0.90 -1.91; Mo 1.83 -1.58 -1.44; Mo -0.01 -0.80 -3.89"}, "saddle on the terrace": {"energy_over_the_terrace_site_eV": 0.629, "nearest_neighbours_A": "1 Mo at 2.33, 1 Mo at 2.34", "distance_beyond_the_edge's_row_A": -3.77, "height_over_the_edge's_row_A": 1.92, "most_displaced_atom_of_the_slab": "Mo, by 0.12 Å", "adatom's_Bader_charge_e": -0.08, "adatom's_Hirshfeld_moment_muB": 0.0, "cell's_moment_muB": 1.02, "change_in_the_work_function_eV": -0.29, "adatom's_rough_share_of_the_motion_along_the_path": 0.95, "atoms_around_the_adatom_A": "Mo 0.00 0.00 0.00; Mo -0.51 0.99 -2.05; Mo 0.44 -1.70 -1.55; Mo 2.18 0.86 -1.96; Mo -2.22 -1.53 -1.49; Mo 3.16 -1.61 -1.52; Mo -3.22 0.94 -1.99; Mo 1.31 -0.76 -3.89"}, "site at the brink": {"energy_over_the_terrace_site_eV": 0.452, "nearest_neighbours_A": "2 Mo at 2.37, 1 Mo at 2.67", "distance_beyond_the_edge's_row_A": -1.29, "height_over_the_edge's_row_A": 1.86, "most_displaced_atom_of_the_slab": "Mo, by 0.11 Å", "adatom's_Bader_charge_e": -0.13, "adatom's_Hirshfeld_moment_muB": 0.01, "cell's_moment_muB": 1.16, "change_in_the_work_function_eV": -0.28, "atoms_around_the_adatom_A": "Mo 0.00 0.00 0.00; Mo 1.05 0.84 -1.95; Mo -0.73 -1.65 -1.54; Mo -1.70 0.88 -1.87; Mo 1.99 -1.60 -1.51; Mo 0.11 -0.86 -3.83; Mo -3.47 -1.61 -1.58; Mo 0.10 3.36 -2.43"}, "saddle of the descent by a hop": {"energy_over_the_terrace_site_eV": 2.046, "nearest_neighbours_A": "1 Mo at 2.26, 1 Mo at 2.27", "distance_beyond_the_edge's_row_A": 0.68, "height_over_the_edge's_row_A": 1.65, "most_displaced_atom_of_the_slab": "Mo, by 0.11 Å", "adatom's_Bader_charge_e": -0.01, "adatom's_Hirshfeld_moment_muB": 0.02, "cell's_moment_muB": 1.18, "change_in_the_work_function_eV": -0.27, "adatom's_rough_share_of_the_motion_along_the_path": 0.96, "atoms_around_the_adatom_A": "Mo 0.00 0.00 0.00; Mo 1.41 0.38 -1.73; Mo -1.49 0.36 -1.67; Mo 0.34 2.85 -2.11; Mo 0.34 -1.44 -3.43; Mo -0.52 1.13 -3.96"}, "saddle of the descent by exchange": {"energy_over_the_terrace_site_eV": 1.167, "nearest_neighbours_A": "1 Mo at 2.30, 1 Mo at 2.48, 1 Mo at 2.55, 1 Mo at 2.71", "distance_beyond_the_edge's_row_A": -0.9, "height_over_the_edge's_row_A": 1.26, "most_displaced_atom_of_the_slab": "Mo, by 0.91 Å, with its neighbours 1 Mo at 2.30, 1 Mo at 2.41 Å", "adatom's_Bader_charge_e": -0.17, "adatom's_Hirshfeld_moment_muB": 0.0, "cell's_moment_muB": 1.02, "change_in_the_work_function_eV": -0.23, "adatom's_rough_share_of_the_motion_along_the_path": 0.27, "atoms_around_the_adatom_A": "Mo 0.00 0.00 0.00; Mo -0.61 -2.01 -0.93; Mo 1.34 1.48 -1.47; Mo -1.52 1.44 -1.46; Mo 2.24 -1.12 -1.04; Mo 0.27 -0.40 -3.15; Mo -3.25 -1.11 -1.08; Mo -2.41 -0.36 -3.26; Mo 1.27 -2.89 -2.76"}, "site at the step's foot": {"energy_over_the_terrace_site_eV": -0.592, "nearest_neighbours_A": "1 Mo at 2.39, 1 Mo at 2.60, 1 Mo at 2.73, 1 Mo at 2.84", "distance_beyond_the_edge's_row_A": 2.6, "height_over_the_edge's_row_A": -0.14, "most_displaced_atom_of_the_slab": "Mo, by 0.10 Å", "adatom's_Bader_charge_e": -0.14, "adatom's_Hirshfeld_moment_muB": 0.0, "cell's_moment_muB": 1.15, "change_in_the_work_function_eV": -0.11, "atoms_around_the_adatom_A": "Mo 0.00 0.00 0.00; Mo 0.71 0.80 -2.13; Mo -1.12 -1.69 -1.62; Mo -1.11 2.48 -0.33; Mo 1.59 -1.72 -1.60; Mo -2.06 0.78 -2.02; Mo 1.58 2.54 -0.32; Mo 3.42 0.79 -2.06; Mo -0.26 -0.89 -4.03"}, "saddle along the step's foot": {"energy_over_the_terrace_site_eV": 0.064, "nearest_neighbours_A": "1 Mo at 2.36, 1 Mo at 2.50, 1 Mo at 2.63", "distance_beyond_the_edge's_row_A": 2.54, "height_over_the_edge's_row_A": -0.15, "most_displaced_atom_of_the_slab": "Mo, by 0.16 Å", "adatom's_Bader_charge_e": -0.08, "adatom's_Hirshfeld_moment_muB": 0.0, "cell's_moment_muB": 1.05, "change_in_the_work_function_eV": -0.06, "adatom's_rough_share_of_the_motion_along_the_path": 0.96, "atoms_around_the_adatom_A": "Mo 0.00 0.00 0.00; Mo -0.38 0.78 -2.19; Mo 0.57 -1.81 -1.63; Mo 0.57 2.55 -0.29; Mo 2.35 0.73 -1.99; Mo -2.14 -1.74 -1.61; Mo -2.14 2.51 -0.32; Mo -3.08 0.73 -2.00; Mo 3.29 -1.76 -1.64; Mo 3.25 2.52 -0.30"}}, "clean_surface": {"work_function_eV": {"r²SCAN+rVV10": 4.47, "PBEsol": 4.47, "RPBE": 4.2}, "largest_Hirshfeld_moment_of_an_atom_muB": {"r²SCAN+rVV10": 0.27, "PBEsol": 0.0, "RPBE": 0.0}}, "free_atom": {"moment_muB": {"r²SCAN+rVV10": 6.0, "PBEsol": 6.0, "RPBE": 6.0}}, "notes_on_the_results": {"doubts": ["The clean slab is magnetic in r²SCAN+rVV10 (up to 0.27 μB on an atom), but not in PBEsol and RPBE. That magnetism may be an error of the functional, which its values then carry."]}, "run_times": ["r²SCAN+rVV10 relaxation of a bulk metal in the DFT code (1 atoms): 9 s on 8 vCPUs (AMD EPYC).", "r²SCAN+rVV10 relaxation of a clean slab (80 atoms): 1,062 s on 16 vCPUs (AMD EPYC).", "search for sites and paths on the learned potential PET-MAD-S v1.6.0 (81 atoms): 450 s on 8 vCPUs (AMD EPYC).", "r²SCAN+rVV10 single points that steer the search in the DFT code, 6 runs (81 atoms): 127 to 1,104 s each on 16 vCPUs (AMD EPYC).", "search for sites and paths on the learned potential PET-MAD-S v1.6.0, corrected to the DFT points so far, 5 runs (81 atoms): 102 to 605 s each on 8 vCPUs (AMD EPYC).", "r²SCAN+rVV10 points that settle a minimum, and its search for lower states, in the DFT code, 3 runs (81 atoms): 1,212 to 1,677 s each on 16 vCPUs (AMD EPYC).", "r²SCAN+rVV10 points that settle a saddle, and its search for lower states, in the DFT code, 4 runs (81 atoms): 1,254 to 1,494 s each on 16 vCPUs (AMD EPYC).", "r²SCAN+rVV10 single point of a clean slab, with the search for lower states, in the DFT code (80 atoms): 1,233 s on 16 vCPUs (AMD EPYC).", "r²SCAN+rVV10 states of a free atom in the DFT code (1 atoms): 25 s on 8 vCPUs (AMD EPYC).", "r²SCAN+rVV10 single points for the adatom's vibrations in the DFT code, 6 runs (81 atoms): 723 to 951 s each on 16 vCPUs (AMD EPYC).", "PBEsol relaxation of a bulk metal in the DFT code (1 atoms): 7 s on 8 vCPUs (AMD EPYC).", "PBEsol relaxation of a clean slab, 2 runs (80 atoms): 63 to 334 s each on 16 vCPUs (AMD EPYC).", "PBEsol single point of a clean slab, with the search for lower states, in the DFT code (80 atoms): 290 s on 16 vCPUs (AMD EPYC).", "PBEsol states of a free atom in the DFT code (1 atoms): 10 s on 8 vCPUs (AMD EPYC).", "PBEsol points that settle a minimum, and its search for lower states, in the DFT code, 3 runs (81 atoms): 330 to 348 s each on 16 vCPUs (AMD EPYC).", "PBEsol points that settle a saddle, and its search for lower states, in the DFT code, 4 runs (81 atoms): 339 to 379 s each on 16 vCPUs (AMD EPYC).", "RPBE relaxation of a bulk metal in the DFT code (1 atoms): 7 s on 8 vCPUs (AMD EPYC).", "RPBE relaxation of a clean slab, 2 runs (80 atoms): 54 to 359 s each on 16 vCPUs (AMD EPYC).", "RPBE single point of a clean slab, with the search for lower states, in the DFT code (80 atoms): 329 s on 16 vCPUs (AMD EPYC).", "RPBE states of a free atom in the DFT code (1 atoms): 9 s on 8 vCPUs (AMD EPYC).", "RPBE points that settle a minimum, and its search for lower states, in the DFT code, 3 runs (81 atoms): 376 to 468 s each on 16 vCPUs (AMD EPYC).", "RPBE points that settle a saddle, and its search for lower states, in the DFT code, 4 runs (81 atoms): 391 to 673 s each on 16 vCPUs (AMD EPYC)."]}